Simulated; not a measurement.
{"formula": "CdGa4As4S", "space_group": "R3m", "property": "Raman spectrum", "method": {"name": "harmonic modes at Γ, from force constants, Born charges and Raman tensors by perturbation theory in r²SCAN, with Placzek's formula for a powder's areas at 532 nm and 300 K, off resonance", "program": "The DFT code, with our own scripts for the modes, their symmetries and their areas", "known_error": "In our tests on 40 insulators, half of 110 measured Raman lines were met within 1.4%, and nine in ten within 7%; the line of largest area was the one that is measured strongest in 8 of 10 crystals (whose spectra we took from memory), and no efficiency was set against a measured one."}, "notes": ["Strongest means of largest area. Widths aren't calculated, and a narrow line may stand taller.", "Only a few kinds of bond are examined in naming a mode's motion, so it may also stretch others.", "Stability away from Γ wasn't calculated."], "caution": "Some of these results are doubtful; see the notes after them.", "structure": {"cell": {"a": 4.02, "c": 49.762}, "sites": [["Cd", "3a", 0, 0, 0], ["Ga", "3a", 0, 0, 0.1997], ["Ga", "3a", 0, 0, 0.4016], ["Ga", "3a", 0, 0, 0.5984], ["Ga", "3a", 0, 0, 0.8006], ["As", "3a", 0, 0, 0.0521], ["As", "3a", 0, 0, 0.2492], ["As", "3a", 0, 0, 0.4512], ["As", "3a", 0, 0, 0.8502], ["S", "3a", 0, 0, 0.6447]], "relaxed_in": "r²SCAN", "starting_structure": "a calculated one from the Materials Project"}, "values": {"lines_allowed_by_symmetry": 18, "strongest_line_cm-1": 265, "strongest_line_percent_of_area": 30, "strongest_line_efficiency_1e-9_per_cm_per_sr": 2000, "total_efficiency_1e-9_per_cm_per_sr": 6700, "lines": [{"frequency_cm-1": 39, "symmetry": "E", "area_percent_of_strongest": null, "kinetic_energy_and_motion": "Cd 34%, Ga 30%, As 29%"}, {"frequency_cm-1": 44, "symmetry": "E", "area_percent_of_strongest": null, "kinetic_energy_and_motion": "As 37%, Ga 35%, Cd 25%"}, {"frequency_cm-1": 56, "symmetry": "E", "area_percent_of_strongest": 8, "kinetic_energy_and_motion": "Ga 45%, As 44%"}, {"frequency_cm-1": 62, "symmetry": "E", "area_percent_of_strongest": "<1", "kinetic_energy_and_motion": "Ga 51%, As 49%"}, {"frequency_cm-1": 98, "symmetry": "A1", "area_percent_of_strongest": 11, "kinetic_energy_and_motion": "As 44%, Ga 29%, Cd 27%"}, {"frequency_cm-1": 106, "symmetry": "A1", "area_percent_of_strongest": 1, "kinetic_energy_and_motion": "Ga 46%, As 35%"}, {"frequency_cm-1": 170, "symmetry": "A1", "area_percent_of_strongest": 9, "kinetic_energy_and_motion": "Ga 40%, As 30%, Cd 27%"}, {"frequency_cm-1": 192, "symmetry": "A1", "area_percent_of_strongest": 2, "kinetic_energy_and_motion": "Ga 68%, As 24%"}, {"frequency_cm-1": 226, "symmetry": "A1", "area_percent_of_strongest": 14, "kinetic_energy_and_motion": "As 76%"}, {"frequency_cm-1": 227, "symmetry": "E", "area_percent_of_strongest": 15, "kinetic_energy_and_motion": "S 82%, Cd 16%"}, {"frequency_cm-1": 249, "symmetry": "A1", "area_percent_of_strongest": 12, "kinetic_energy_and_motion": "As 51%, Ga 48%; stretches Ga–As"}, {"frequency_cm-1": 256, "symmetry": "E", "area_percent_of_strongest": 27, "kinetic_energy_and_motion": "Ga 50%, As 49%; stretches Ga–As"}, {"frequency_cm-1": 258, "symmetry": "E", "area_percent_of_strongest": 1, "kinetic_energy_and_motion": "As 51%, Ga 49%; stretches Ga–As"}, {"frequency_cm-1": 261, "symmetry": "E", "area_percent_of_strongest": 51, "kinetic_energy_and_motion": "Ga 50%, As 49%; stretches Ga–As"}, {"frequency_cm-1": 264, "symmetry": "A1", "area_percent_of_strongest": 47, "kinetic_energy_and_motion": "Ga 50%, As 48%; stretches Ga–As"}, {"frequency_cm-1": 265, "symmetry": "E", "area_percent_of_strongest": 100, "kinetic_energy_and_motion": "Ga 51%, As 48%; stretches Ga–As"}, {"frequency_cm-1": 269, "symmetry": "A1", "area_percent_of_strongest": 17, "kinetic_energy_and_motion": "Ga 49%, As 49%; stretches Ga–As"}, {"frequency_cm-1": 351, "symmetry": "A1", "area_percent_of_strongest": 16, "kinetic_energy_and_motion": "S 74%, Ga 24%; stretches Ga–S"}], "optical_modes_by_where_symmetry_allows_them": {"Raman and infrared": "9A1 + 9E"}, "mean_electronic_permittivity": 10.33}, "ground_state": {"method": "r²SCAN", "program": "dft", "energy_above_hull_meV_per_atom": 7, "magnetic_order": "none"}, "notes_on_the_results": {"notes": ["Its lines under 50 cm⁻¹ aren't counted among the strongest, in the shares or in the efficiencies. They lie close to the laser's own line, and their areas go nearly as the inverse square of an unsure frequency. As calculated, and in percent of the strongest line above 50 cm⁻¹, those areas are 2 at 39 and 1 at 44 cm⁻¹.", "A spectrum might not resolve the strongest and the line at 263.9 cm⁻¹. As one line, they would have an efficiency of 2996 × 10⁻⁹ per cm and steradian, but only vibrations that symmetry makes equal count as one line here.", "With a least direct gap of only 0.87 eV in r²SCAN, the Raman strengths are rough, and in our test a gap of 1.2 eV gave ZnO the wrong strongest line. They grow fast as a gap narrows, so any error in the gap shows in them, and a laser of 2.33 eV that is near the real gap, or above it, gives other strengths, by resonance.", "Polar modes are given at their transverse frequencies, with only the Raman area that is scattered within about 15 cm⁻¹ of those. Their longitudinal and oblique waves scatter at other frequencies, up to 369 cm⁻¹, and are left out of the lines, the total and the shares.", "The remaining notes are on the crystal's structure and ground state.", "At its size, the gap in r²SCAN is typically 20 to 40% too narrow, by our tests, and can be under half the real one."]}, "run_times": {"this_property": ["r²SCAN DFPT Γ-point phonons, permittivity and Born charges with their ground state (10 atoms, 121 k-points, 484-point k-mesh for the density and further k-points of its own for the field's response): 3.7 min on 16 vCPUs (AMD EPYC).", "r²SCAN DFPT Raman tensors and χ⁽²⁾ with their ground state (10 atoms, 49 k-points, 1,323-point k-mesh for the density and further k-points of its own for the field's response): 14 min on 16 vCPUs (AMD EPYC).", "Together these used 4.9 vCPU-hours."]}}